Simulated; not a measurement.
{"formula": "KTlTcCl6", "space_group": "P-31c", "property": "magnetic ground state among collinear orders", "method": {"name": "r²SCAN+rVV10", "program": "dft", "known_error": "On insulators without a U in our tests, it told rightly whether a magnet has a net moment or is an antiferromagnet in 124 of 135, missed measured ordered moments by 0.4 μB on average, and gave an order to 9 of 22 that really have none. Its competing phases and elements may have used any of our builds. Put on one zero, their energies agreed within 0.13 meV per atom in nine of ten, but about one magnetic run in fifty ended in another state."}, "notes": ["The moments are spins alone, and a site's is that within a sphere whose radius is about 0.4 of its atom's shortest bond. That holds only a third to three quarters of a 4d or 5d ion's spin.", "The values with spin–orbit coupling rest on a further run, with no atom moved and the spins started along c. All the others leave it out.", "Without a U, the gap in r²SCAN+rVV10 of a compound with moments on an open d shell can be several times too narrow."], "caution": "Some of these results are doubtful; see the notes after them.", "values": {"magnetic_order": "antiferromagnetic", "kind_of_order_is_decided_in_this_method": true, "net_moment_μB_per_formula_unit": 0.0, "site_moments_μB": {"Tc": [2.05, -2.05], "Cl": [0.04, -0.04]}, "with_spin_orbit": {"sizes_of_spin_moments_μB": {"Tc": 2.05}}, "without_it_on_the_same_k_points": {"sizes_of_spin_moments_μB": {"Tc": 2.05}}, "list_of_orders": [{"order": "the ground state's order (spins opposed in all of the Tc–Tc pairs at 7.05 Å and none at 7.44 Å)", "energy_meV_per_magnetic_atom": -5.2}, {"order": "spins opposed in 2/3 of the Tc–Tc pairs at 7.05 Å and 2/3 at 7.44 Å", "energy_meV_per_magnetic_atom": -4.1}, {"order": "spins opposed in half of the Tc–Tc pairs at 7.05 Å and 2/3 at 7.44 Å", "energy_meV_per_magnetic_atom": -3.8}, {"order": "spins opposed in 1/3 of the Tc–Tc pairs at 7.05 Å and 2/3 at 7.44 Å", "energy_meV_per_magnetic_atom": -3.5}, {"order": "parallel spins", "energy_meV_per_magnetic_atom": 0}]}, "structure": {"cell": {"a": 7.441, "c": 11.177}, "sites": [["K", "2c", "1/3", "2/3", 0.25], ["Tl", "2b", 0, 0, 0], ["Tc", "2d", "2/3", "1/3", 0.25], ["Cl", "12i", 0.0737, 0.4077, 0.6278]], "relaxed_in": "r²SCAN+rVV10", "starting_structure": "a calculated one from the Alexandria database"}, "ground_state": {"method": "r²SCAN+rVV10", "program": "dft", "energy_above_hull_meV_per_atom": 91}, "notes_on_the_results": {"notes": ["By their coarse meshes of k-points, the list's energies can be several meV off.", "Spins are opposed in all of the Tc–Tc pairs at 7.05 Å and in none at 7.44 Å. The spins form alternating (001) layers, 5.6 Å apart. With its spins parallel, the net moment is 3.00 μB per formula unit, which counts the spin outside the spheres too.", "This is the lowest state found from ten collinear starts. The list's distances and energies, per Tc, are from rougher runs with fewer k-points, on the structure relaxed from parallel spins. With the two compared states relaxed and with the full k-points, this state lies 5.2 meV per Tc below parallel spins. The list leaves out further states, from −2.7 up."]}}